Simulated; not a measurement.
{"formula": "BaNi(SeO3)2", "space_group": "Pnma", "property": "altermagnetism and spin splitting", "method": {"name": "r²SCAN+U (U = 2.4 eV on Ni)", "program": "dft", "known_error": "Its classing of a given order agreed with a second analysis for all 137 antiferromagnets in our tests, so it is as sure as the calculated order and structure."}, "notes": ["The remaining notes are on the crystal's structure and ground state.", "In our tests on oxides of divalent Mn or Ni, the gap in r²SCAN with a U was mostly too narrow, by up to 1.8 eV.", "r²SCAN+U can choose the wrong magnetic order, or give one to a crystal that really has none."], "values": {"is_altermagnet": false, "largest_spin_moment_within_a_sphere_μB": 1.72, "best_other_order_less_best_altermagnet_meV_per_magnetic_atom": -3.6}, "structure": {"cell": {"a": 14.99, "b": 5.458, "c": 7.231}, "sites": [["Ba", "4c", 0.1183, 0.25, 0.0754], ["Ni", "4c", 0.3757, 0.25, 0.2085], ["Se", "4c", 0.016, 0.25, 0.6259], ["Se", "4c", 0.23, 0.25, 0.531], ["O", "4c", 0.3423, 0.25, 0.4873], ["O", "4c", 0.4068, 0.25, 0.9287], ["O", "8d", 0.0259, 0.0103, 0.7781], ["O", "8d", 0.2242, 0.0085, 0.6796]], "relaxed_in": "r²SCAN+U (U = 2.4 eV on Ni)", "starting_structure": "a guess, made by putting other elements into another crystal's structure, and relaxing or resizing it with learned potentials"}, "ground_state": {"method": "r²SCAN+U", "program": "dft", "energy_above_hull_meV_per_atom": 0, "magnetic_order": "antiferromagnetic"}, "notes_on_the_results": {"notes": ["In the calculated order, spins are parallel out to 5.46 Å, and opposed in all of the Ni–Ni pairs at 5.52 Å and in all at 5.89 Å. The real crystal's pattern can be another.", "It isn't an altermagnet, since an inversion takes one spin's atoms to the other's, which makes the two spins' bands the same at every k-point. Of the orders that were searched, the best altermagnet lies 3.6 meV per Ni higher. That compares the best order of each sort on the structure and k-points of the search's rougher runs, and so leaves out what each gains by relaxing."]}}